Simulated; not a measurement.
{"step": "AlH3(N(CH3)3)* → AlH3* + N(CH3)3*", "covered_by": "PF3*, 3 in the cell, or 2.9 a nm²", "face": "IrAl(110)", "about": "Part of a network of reactions for the thermal atomic layer deposition of IrAl on itself. The slab was cut from the crystal at rev-vdW-DF2's lattice (a = 3.006 Å), and is 6.5 Å thick, with its lowest 50% of atoms held and Al and Ir outermost. In rev-vdW-DF2 it had the lowest surface energy, by only 1 to 3%, of 8 endings of 5 low-index faces that aren't polar, each in its smallest cell, at chemical potentials midway between those of the film's equilibria with its two neighbouring solids. In rev-vdW-DF2's tests of this slab with Cl, CO and an adatom, a finer k-mesh than the energies' moved an energy of adsorption by up to 0.04 eV (2.2%), a wider cell (where the site was the same) by 0.02 eV (1.0%), and more held layers by 0.08 eV (4.1%), where the percentages are of those energies' mean size.", "method": "Plane-wave PAW DFT in our DFT code. rev-vdW-DF2 made the structures and vibrations, from starts that learned potentials proposed, and r²SCAN+rVV10, optB88-vdW and RPBE are single points on those structures. optB88-vdW is close kin to rev-vdW-DF2, so their agreement shows little. RPBE has no dispersion, so it binds large fragments too weakly, to the slab and to each other. A star marks what is adsorbed. Energies are electronic, with no zero-point energy unless they say so. PET-MAD ran with D3 dispersion. The slab is Al32Ir32, with its lowest 32 atoms held, in a cell of 1.02 nm² by 27.5 Å, with a dipole correction. Its k-mesh is 2×2 shifted for structures and 3×3 for energies, which are extrapolated from a Gaussian smearing of 0.2 eV. Each energy had a search for lower electronic states. rev-vdW-DF2's also tested for a magnet, and the other methods have spin only where it found one. In a bond or a structure the slab's atoms are marked (s) and the layer's (l), and z is from the slab's highest atom under the layer alone. Atoms count as bonded within 1.22 times the sum of their covalent radii plus 0.1 Å, and hollows of different stacking aren't told apart. Wavenumbers are with the slab held still, so by the reduced mass the stretch of a bond to one of its atoms is too low, by up to about half where that atom is much the lighter. The layer is held still too, so the stretch of a heavy atom's bond to one of its light atoms can be several times too low. The layer's copies are spectators, and whatever the equation names is added to them. Every structure has that same count, which stay whole on the slab but are arranged anew, and its energy is taken against the layer alone, as its own search arranged it, which needn't be the lowest way. What is added can squeeze the spectators into the rest of a small cell, which can cost more than on a wide face at this coverage. Only a metal atom that is added, bare or in a complex, may bond to spectators, and not if one of its ligands is their like. Any other bond to one counts as another species, and so as another step. Whether such a layer would form, or last at a process's temperature, isn't tested here. Each reactant and product is at its lowest found, in a cell of its own with the whole layer. But AlH3(N(CH3)3)* was sought by landing the free molecule, so a lower form may lie behind a barrier. A path may pass through such a form, and the values still count from the given one.", "the_layer_alone_in_rev-vdW-DF2": {"copies_by_their_bonds": {"P to 1 Ir": 3}}, "search": "The learned potential PET-MAD began 36 scans and 80 guesses with the bonds half made, tried tops in 144 further arrangements of the spectators, and refined the lowest. DFT tried 2 of its lowest paths, and a lower one may exist. Moves between sites, of the spectators too, are taken to be faster than the step.", "known_errors": ["Against 15 barriers of small molecules on Ru, Rh, Ir and NiAl, derived from measurements (three are those of functionals that match molecular beams, one of them RPBE), the mean absolute error was 0.41 eV (46% of the mean size) in rev-vdW-DF2, 0.50 (55%) in r²SCAN+rVV10, 0.35 (39%) in optB88-vdW and 0.16 (18%) in RPBE. On average rev-vdW-DF2 put the 7 from the gas 0.56 eV (77%) too low, the 5 splittings on the surface 0.29 eV (31%) too low and the 3 recombinations 0.28 eV (22%) too high. In rev-vdW-DF2, 29 differences between them of over 0.2 eV (0.87 on average) were 58% off, and 86% had the right sign. So rev-vdW-DF2 missed our pass mark (0.2 eV and 25%, with differences under 50% off and 85% right in sign). RPBE met it. Trends between faces are barely tested. No measured case had a halogen, a precursor or a large ligand, or was on Mo or a silicide.", "In all 26 whole reactions that were checked against tabulated enthalpies (of metal halides, carbonyls and RuO₄), all four methods put the way from the gaseous precursor to the film too far uphill, by a mean 1.6 to 1.9 eV a molecule (47% to 57% of the mean size). Their spread doesn't show this error, and how it's shared among the steps is unknown.", "That check is of clean faces. Among spectators only two values were checked, water's binding among O on Ru and CO's barrier to burning among O on Rh (with 0.44 of a layer, against the measured 0.5), and the mean absolute error was 0.18 eV (20% of the mean size) in rev-vdW-DF2, 0.33 (37%) in r²SCAN+rVV10, 0.18 (21%) in optB88-vdW and 0.27 (30%) in RPBE. These are too few for a pass.", "A lower arrangement may exist. A fragment that is no step's reactant has seldom had such a start.", "Of 161 random states and tops on covered faces, a search twice as long from another seed found one lower by over 0.1 eV for 29 (18%), by 1.12 eV at most, and only a higher one for 25. It found one for 1 of the 2 that had none.", "In 14 random cases with no spin in the narrower cells, VASP's r²SCAN+rVV10 gave the saddles' heights over their two ends within 0.008 eV of this program's on average (1.0% of their mean size), and 0.04 eV at worst."], "outcome": "On the lowest proposed path DFT couldn't converge this step's saddle, so the barrier is only an estimate, which may be too high or too low. The top is no stationary point: DFT relaxed it with its reacting coordinates held where PET-MAD's path was highest, and with springs on any other bond within the adsorbate that was about to part. ", "top_above_the_reactants_eV": {"clean": {"rev-vdW-DF2": 0.89, "r²SCAN+rVV10": 1.0, "optB88-vdW": 0.88, "RPBE": 0.71}}, "top_above_the_free_molecule_eV": {"clean": {"rev-vdW-DF2": -2.77, "r²SCAN+rVV10": -3.23, "optB88-vdW": -2.61, "RPBE": -2.04}}, "entrance": "PET-MAD pressed the molecule through the layer onto the slab and lifted it off in several ways, and DFT relaxed only the highest point of the lowest one or two, with the height of its centre held and springs that keep its bonds from stretching far, which can raise it. A point whose layer then moved by over 0.8 Å is passed over, so the easiest way in may be lower. It lay 3.3 Å from the slab, and at -0.47 eV against the free molecule in rev-vdW-DF2. So no clear barrier over the gas was seen, but the potential may hide one further in. The layer moved by up to 0.6 Å in that relaxation, so a point further in may lie higher.", "in_rev-vdW-DF2": {"apart": {"AlH3(N(CH3)3)*": "Al to 1 Al and 2 Ir; H to 1 Ir (×2)"}, "at_the_top": {"bonds_to_the_slab_Å": {"Al1–Ir(s)": [2.45, 2.66], "Al1–Al(s)": [2.9], "H16–Ir(s)": [1.65], "H17–Ir(s)": [1.65]}, "own_bonds_Å": {"C2–N6": 1.47, "N6–C7": 1.47, "N6–C11": 1.47, "Al1–H15": 1.58, "Al1–H16": 1.9, "Al1–H17": 1.9}, "bader_charge_e": 0.85, "bader_charges_e": {"Al1": 2.1, "C2": 0.3, "N6": -1.02, "C7": 0.31, "C11": 0.31}, "work_function_eV": {"the_layer_alone": 5.23, "with_it": 4.21}, "to_the_nearest_spectators_Å": ["H16–P(l) 3.02", "Al1–F(l) 3.11", "Al1–F(l) 3.28"]}}, "doubts": ["Some of these results are doubtful; see the notes after them."], "notes_on_the_results": {"doubts": ["On PET-MAD 9 of 56 starts of AlH3(N(CH3)3)* broke up, so it may split where it reaches the slab, as most of those starts put it in a ready hole in the layer. Its state is only the lowest that stayed whole.", "On PET-MAD 23 of 112 starts of AlH3(N(CH3)3)* on the clean face broke up, so it may split as it lands. Its state is only the lowest that stayed whole."]}, "run_times": ["a search for a fragment's layers with the learned potential PET-MAD (96 atoms): 1,671 s on 16 vCPUs (AMD EPYC).", "anneals by molecular dynamics, and relaxations with a learned potential, and not DFT (76 atoms): 103 s on one shared H100.", "relaxations with a learned potential, and not DFT (76 atoms): 1 s on one shared H100.", "rev-vdW-DF2 relaxation of a slab in our DFT code, 5 runs (76 atoms): 43 to 87 s each on 16 vCPUs (AMD EPYC, Intel Xeon).", "rev-vdW-DF2 single point on a slab in our DFT code, with a search for lower electronic states, 4 runs (76 to 93 atoms): 18 to 708 s each on 16 vCPUs (AMD EPYC, Intel Xeon).", "a search for a fragment's poses with the learned potential PET-MAD (81 atoms): 1,036 s on 16 vCPUs (Intel Xeon).", "a search for a step's saddles with the learned potential PET-MAD, 2 runs (81 to 93 atoms): 1,773 to 4,679 s each on 16 vCPUs (Intel Xeon).", "a search for a fragment's poses among spectators with the learned potential PET-MAD (93 atoms): 949 s on 16 vCPUs (AMD EPYC).", "rev-vdW-DF2 search for a saddle and its ends in our DFT code, with the learned potential PET-MAD choosing the steps (93 atoms): 3,211 s on 16 vCPUs (Intel Xeon).", "r²SCAN+rVV10 single point on a slab in our DFT code, with a search for lower electronic states, 2 runs (76 to 93 atoms): 124 to 319 s each on 16 vCPUs (AMD EPYC, Intel Xeon).", "optB88-vdW single point on a slab in our DFT code, with a search for lower electronic states, 2 runs (76 to 93 atoms): 67 to 118 s each on 16 vCPUs (Intel Xeon).", "RPBE single point on a slab in our DFT code, with a search for lower electronic states, 2 runs (76 to 93 atoms): 30 to 43 s each on 16 vCPUs (AMD EPYC, Intel Xeon).", "rev-vdW-DF2 force constants of an adsorbate by finite differences in our DFT code, 3 runs (93 atoms): 475 to 1,076 s each on 16 vCPUs (Intel Xeon)."]}